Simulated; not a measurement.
{"formula": "Ti5In4", "space_group": "I4/mmm", "property": "magnetic moments under pressure", "method": {"name": "r²SCAN, from cells of slightly less and more volume with the shape and atoms relaxed, at 0 K", "program": "dft", "known_error": "In our tests of r²SCAN on three strongly magnetic metals, the net moment's fall with pressure was within 12% of the measured one in two of them, but three times too small in YFe₂, and in 29 crystals whose d ln m/d ln V was 1 or more, another meta-GGA found no magnetic order in half, and typically differed by a factor of two in the rest."}, "caution": "The crystal's structure or ground state is in some doubt; see the notes after the results.", "values": {"log_moment_slope_with_log_volume": 5.89, "hydrostatic_bulk_modulus_GPa": 95.8}, "structure": {"cell": {"a": 10.171, "c": 3.318}, "sites": [["Ti", "2a", 0, 0, 0], ["Ti", "8i", 0.3422, 0, 0], ["In", "8h", 0.333, 0.333, 0]], "relaxed_in": "r²SCAN", "starting_structure": "a calculated one from the Alexandria database"}, "ground_state": {"method": "r²SCAN", "program": "dft", "energy_above_hull_meV_per_atom": 76, "magnetic_order": "antiferromagnetic"}, "notes_on_the_results": {"notes": ["With 2% less and more volume (steps of 0.02 in ln V), and the shape and atoms relaxed, in the same magnetic order, the pressure changes by +2.02 and −1.82 GPa, which is a bulk modulus of 95.8 GPa. Each 1% of volume changes a by 0.33% and c by 0.34%.", "The integral of the spin density's size, which is 0.34 μB per atom, changes by −11.98% when squeezed and by +11.59% when stretched, so d ln m/d ln V is 5.89.", "The remaining notes are on the crystal's structure and ground state.", "DFT often gives a metal weak moments that the real one lacks, so this one's may not be real.", "In its magnetic order, a distortion strains the crystal by up to 0.7% and shifts atoms by up to 0.04 Å, which is averaged out in the structure that is given."]}, "run_times": {"this_property": ["r²SCAN relaxation in a fixed cell, 9 runs (18 atoms, 288 k-points, spin-polarised): from 60 s (1 step) to 3.0 min (4 steps) on 16 vCPUs, summing to 18 min."]}}